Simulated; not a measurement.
{"film": "amorphous In–Zn oxide (In:Zn = 1:5)", "defect": "an oxygen vacancy", "method": "Plane-wave PAW DFT in our DFT code, at the one k-point (¼, ¼, ¼) and at the film's own fixed lattice. r²SCAN found the structures, with the middle of a smooth cutoff at 330 eV in the searches and then at 540 eV. HSE06, DD-PBE0 and HISS are single points at those structures, at 510 eV. DD-PBE0 has 1/ε∞ = 0.253 of exact exchange, by the film's calculated ε∞, and HISS is a double range-separated hybrid. An even number of electrons was relaxed without spin, and then tested for a lower magnetic state in r²SCAN, but in the hybrids only at saddles with a narrow gap. \"HSE06, relaxed\" is no single point, but has each structure converged again in HSE06. At each charge DFT relaxed starting structures about the site, and for a full shell that stayed there a learned potential proposed more. The lowest form at the site was taken, which needn't be the lowest in the cell. Where hops were searched, it then settled, step by step, into any lower minimum that it reaches with its electrons kept, either over less than 0.2 eV or, if that minimum is no hop away, by a way no higher than its lowest hop. Values are for the settled form unless they say otherwise. A vacancy lies at that O site of the perfect film which is left over when all O are matched to those by the least movement, so it can move while trapped electrons stay on some of the same metals. An ionised one often settles at another site, and its main level then includes that move. Annealing, which wasn't done, would let an ionised one find lower sites and the glass close up further about it, and so raise its levels. A formation energy has the Fermi level at the conduction edge, counts O from ½O₂ and H from ½H₂ at rest, and has Kumagai and Oba's correction for a charge's images. A level (q/q′) is the Fermi level at which those charges tie. Levels are counted from the same method's conduction edge in the perfect cell, with its atoms at rest, so a negative one is in the gap and a positive one in the band. A hop moves an O or H by over 1.5 Å to another site, or changes what an H is bonded to. It keeps any trapped electrons at every minimum and saddle on its way, and in r²SCAN has a barrier back of at least 0.15 eV. Its barrier is r²SCAN's highest saddle over the start, with no zero-point energy or correction for images. Where it has several, those within 0.1 eV of that one were tested too, and some lower ones, as where its prefactor is large. Its rate adds the waiting time over any of them that lengthens the wait by a quarter or more in some method. An untested one may still be the slowest. A rate is along that one way, and counts no time in any minimum but the start. A hop's end may fall further. A single hop may be undone, so these aren't the activation energies of diffusion. Rates are from harmonic transition-state theory with quantum modes and no thermal expansion, times Skodje and Truhlar's tunnelling factor for a parabolic barrier. A prefactor is one saddle's rate divided by exp(−barrier/kT), so it includes the zero-point energy, which the barrier leaves out. Every method's rate has r²SCAN's prefactor, in which any other mode within 15 cm⁻¹ of zero counts as 15. A site that has no such form, as one that traps nothing, has no value. A hop is a site's lowest of its sort in r²SCAN, even where the defect would sooner ionise. A site has no value where none of that sort was converged, and may have none where its search suggests a lower one, so those that have one needn't be typical. Nor has it one in a method in which the hop is shallow, with a filled level at its start or a counted saddle over the conduction edge or within 0.3 eV of it. Two sites of a cell that give the same values, as where they lead to one form, count once. Each quantity is over the sites that have it in all the methods shown, and a method that lacks over a fifth of its sites isn't shown. Sites are grouped by the metals about the vacant site, the hydroxyl's O or the hydride, and for a level about the O that was taken out.", "film's_making": "The film is modelled by 6 cubic, periodic and stoichiometric cells of 150 atoms, with no surface and no hydrogen of their own. A learned potential cooled each from a melt, at 30 K/ps from 1,900 to 700 K, at no pressure. Most compositions were cooled more slowly, but those like this one then tend to crystallise. 2 more of this film's cells were dropped for beginning to crystallise. r²SCAN relaxed the cells to zero pressure, though a cube keeps a shear stress of about 1 GPa, and aged them: it put a vacancy (neutral, and +2) or a proton at each O, or a hydride beside each metal atom, relaxed, undid that and relaxed again, and kept any form that was over 0.04 eV lower with no O–O or metal–metal bond. A wider search can still find lower ones. A sputtered or ALD film isn't made so, and its structure may differ.", "known_errors": {"levels": "At 34 sites r²SCAN's search was repeated with twice the effort and another seed. Of their 60 forms, 49 kept their energy within 0.05 eV. Seven came out lower, by up to 0.4 eV (about 30% of r²SCAN's gap), and four higher, by up to 0.75. Forms in five compositions were relaxed again in cells eight times as large, in r²SCAN at the lower cutoff and with no new search. Some bare vacancies then gave their electrons to the band, and fell by 0.4 to 1.5 eV (30% of r²SCAN's gap or more), so the small cell can hold forms that a film wouldn't. They were all three neutral ones whose filled level lay within 0.3 eV of the conduction edge, three of 13 from there to 0.7, and seven of nine at +1 within 0.6, but none of 13 deeper forms. With electrons kept at the defect, 39 levels moved by 0.05 eV (root mean square; 4% of that gap), and 81 formation energies by 0.06, but 20 others, in which more than five atoms move over 0.5 Å, by 0.18 (15%). At the same structures, 16 r²SCAN levels differed in VASP by 0.04 eV, and 40 formation energies by 0.07 (root mean squares; 3 and 5% of the gap). From each method's conduction edge, 29 levels lay on average 0.57 eV higher in r²SCAN than in the RPA with G₀W₀'s edge, and 0.40 higher in HSE06 (19 and 14% of G₀W₀'s gap). DD-PBE0's and HISS's differed from the RPA's by 2 and 5% of it (root mean squares), though their gaps are 17% wider. Where the ionised vacancy barely stays at its site, how far it settles depends on the search. ", "hops": "At 34 sites r²SCAN's search was repeated with twice the effort and another seed. Of their 50 lowest barriers, 37 stayed within 0.05 eV. The rest moved by a median of 24%, and three several-fold, mostly as the defect began in another form. At the full cutoff and with opposite finite differences, 12 hops' r²SCAN prefactors moved by 0.08 of a decade (root mean square; 20%), but the harmonic approximation itself wasn't tested. Converged again in cells eight times as large, in r²SCAN at the lower cutoff, 61 barriers moved by 0.10 eV (root mean square; 12% of their mean), and most where the defect rearranges the film widely. Nine more had saddles whose filled level lay over r²SCAN's conduction edge or within 0.3 eV of it, and at least four of those ionised. Even with their electrons kept at the defect, the nine fell by 25% on average (17% in HSE06 at those structures), and two by over 75%. At the same structures, 31 r²SCAN barriers differed in VASP by 0.05 eV (root mean square; 6%). Against the RPA at the same structures, 36 barriers of defects with H were on average 12% lower in r²SCAN, and 7 to 8% in HSE06 and DD-PBE0, while HISS's scattered by 12%. For 24 of bare vacancies, the root mean square difference was 5% in HSE06 and DD-PBE0, 10% in r²SCAN and 14% in HISS. "}, "lab_check": {"levels": "We found no measured thermodynamic level or formation energy of this defect in an amorphous film, so those and their trends with composition are unchecked. In crystalline ZnO, each method makes the vacancy deep, with no stable +1 charge, as is observed. Its filled level's depth there was 32% (1.0 eV) less than its absorption peak's energy in HSE06, which misses our bar of 0.8 eV, and 9 to 11% less in DD-PBE0 and HISS. With no bar set, 53 neutral vacancies' filled levels in amorphous InGaZnO₄ were compared with the mean optical depths of states in two sorts of transistor, which were put down to vacancies only by comparison with DFT. On average HSE06's were 17 and 31% too shallow, DD-PBE0's 36 and 13% too deep, and HISS's within 15%. HSE06's gap of amorphous InGaZnO₄ is 21% under measured ones, and DD-PBE0's and HISS's are 8 to 9% over.", "hops": "We found no measured barrier or rate that is known to be this defect's, so these values are unchecked. Models of films' anneals and transistors' drift that were built on like calculations have missed their tests against measurements."}, "density_g/cm³": 5.92, "sites": "24 in 6 cells, each chosen at random, apart from its cell's others", "of_which_are_in_a_lower_form_of_their_cell,_to_which_the_defect_led,_and_needn't_be_typical": 4, "mean_gap_eV": {"r²SCAN": 0.93, "HSE06": 2.05, "DD-PBE0": 2.76, "HISS": 2.93, "HSE06, relaxed": 2.08}, "sites_that_trap_no_further_electrons_in_r²SCAN,_which_alone_searched_them": 0, "other_sites_by_their_stable_charge_at_the_conduction_edge,_before_any_hop": {"r²SCAN": {"+2": 24}, "HSE06": {"+2": 21, "0": 3}, "DD-PBE0": {"+2": 13, "0": 11}, "HISS": {"+2": 13, "0": 11}, "HSE06, relaxed": {"+2": 20, "0": 3}}, "sites_whose_lowest_way_out_found_in_r²SCAN_is_to_ionise,_by_charge": {"0": 23}, "the level (+2/0) from the conduction edge, in eV": {"sites": 23, "mean": {"r²SCAN": 0.63, "HSE06": 0.42, "DD-PBE0": 0.11, "HISS": 0.15, "HSE06, relaxed": 0.4}, "standard_deviation": {"r²SCAN": 0.32, "HSE06": 0.33, "DD-PBE0": 0.34, "HISS": 0.37, "HSE06, relaxed": 0.33}, "least": {"r²SCAN": 0.09, "HSE06": -0.16, "DD-PBE0": -0.48, "HISS": -0.48, "HSE06, relaxed": -0.18}, "most": {"r²SCAN": 1.26, "HSE06": 1.06, "DD-PBE0": 0.75, "HISS": 0.8, "HSE06, relaxed": 1.04}, "HSE06's_mean_by_the_metals": {"In2Zn2": "0.12 at 3 sites", "InZn3": "0.52 at 9 sites", "Zn4": "0.46 at 8 sites"}, "note": "At 10 of those 23 sites it rests on a form that is shallow in r²SCAN, with a filled level over the conduction edge or within 0.3 eV of it, and half or more of such forms ionised in a larger cell."}, "the level (+2/0) from the conduction edge once each charge has made the most downhill of its lowest few hops, if any, in eV": {"sites": 22, "mean": {"r²SCAN": 0.72, "HSE06": 0.51, "DD-PBE0": 0.2, "HISS": 0.23, "HSE06, relaxed": 0.49}, "standard_deviation": {"r²SCAN": 0.29, "HSE06": 0.31, "DD-PBE0": 0.31, "HISS": 0.34, "HSE06, relaxed": 0.31}, "least": {"r²SCAN": 0.06, "HSE06": -0.2, "DD-PBE0": -0.52, "HISS": -0.52, "HSE06, relaxed": -0.22}, "most": {"r²SCAN": 1.12, "HSE06": 0.96, "DD-PBE0": 0.65, "HISS": 0.75, "HSE06, relaxed": 0.93}, "HSE06's_mean_by_the_metals": {"InZn3": "0.59 at 9 sites", "Zn4": "0.50 at 8 sites"}, "note": "At 9 of those 22 sites it rests on a form that is shallow in r²SCAN, with a filled level over the conduction edge or within 0.3 eV of it, and half or more of such forms ionised in a larger cell."}, "the level (+2/0) from the conduction edge with both charges at the chosen site, before any settling elsewhere, in eV": {"sites": 21, "mean": {"r²SCAN": 0.39, "HSE06": 0.18, "DD-PBE0": -0.13, "HISS": -0.09, "HSE06, relaxed": 0.16}, "standard_deviation": {"r²SCAN": 0.27, "HSE06": 0.3, "DD-PBE0": 0.3, "HISS": 0.34, "HSE06, relaxed": 0.29}, "least": {"r²SCAN": -0.36, "HSE06": -0.62, "DD-PBE0": -0.93, "HISS": -0.95, "HSE06, relaxed": -0.63}, "most": {"r²SCAN": 0.89, "HSE06": 0.68, "DD-PBE0": 0.38, "HISS": 0.52, "HSE06, relaxed": 0.66}, "HSE06's_mean_by_the_metals": {"In2Zn2": "0.12 at 3 sites", "InZn3": "0.07 at 8 sites", "Zn4": "0.34 at 8 sites"}, "note": "At 8 of those 21 sites it rests on a form that is shallow in r²SCAN, with a filled level over the conduction edge or within 0.3 eV of it, and half or more of such forms ionised in a larger cell."}, "the formation energy at charge +2, in eV": {"sites": 23, "mean": {"r²SCAN": 2.47, "HSE06": 2.68, "DD-PBE0": 3.32, "HISS": 3.66, "HSE06, relaxed": 2.71}, "standard_deviation": {"r²SCAN": 0.62, "HSE06": 0.64, "DD-PBE0": 0.64, "HISS": 0.66, "HSE06, relaxed": 0.64}, "least": {"r²SCAN": 1.25, "HSE06": 1.43, "DD-PBE0": 2.07, "HISS": 2.38, "HSE06, relaxed": 1.46}, "most": {"r²SCAN": 3.54, "HSE06": 3.88, "DD-PBE0": 4.53, "HISS": 5.0, "HSE06, relaxed": 3.92}, "HSE06's_mean_by_the_metals": {"In2Zn2": "2.98 at 4 sites", "InZn3": "2.80 at 4 sites", "Zn4": "2.41 at 11 sites"}}, "the formation energy at charge 0, in eV": {"sites": 24, "mean": {"r²SCAN": 3.71, "HSE06": 3.5, "DD-PBE0": 3.53, "HISS": 3.95, "HSE06, relaxed": 3.49}, "standard_deviation": {"r²SCAN": 0.21, "HSE06": 0.21, "DD-PBE0": 0.22, "HISS": 0.27, "HSE06, relaxed": 0.21}, "least": {"r²SCAN": 3.36, "HSE06": 3.08, "DD-PBE0": 3.11, "HISS": 3.38, "HSE06, relaxed": 3.08}, "most": {"r²SCAN": 4.1, "HSE06": 3.89, "DD-PBE0": 3.93, "HISS": 4.46, "HSE06, relaxed": 3.89}, "HSE06's_mean_by_the_metals": {"In2Zn2": "3.34 at 4 sites", "InZn3": "3.55 at 9 sites", "Zn4": "3.55 at 8 sites"}, "note": "At 10 of those 24 sites it rests on a form that is shallow in r²SCAN, with a filled level over the conduction edge or within 0.3 eV of it, and half or more of such forms ionised in a larger cell."}, "the trapped electrons' Kohn–Sham level, where it's the highest filled one, at charge 0, from the conduction edge, in eV": {"sites": 23, "mean": {"r²SCAN": -0.34, "HSE06": -0.91, "DD-PBE0": -1.58, "HISS": -1.37, "HSE06, relaxed": -0.97}, "standard_deviation": {"r²SCAN": 0.27, "HSE06": 0.38, "DD-PBE0": 0.4, "HISS": 0.48, "HSE06, relaxed": 0.31}, "least": {"r²SCAN": -0.85, "HSE06": -1.63, "DD-PBE0": -2.32, "HISS": -2.24, "HSE06, relaxed": -1.6}, "most": {"r²SCAN": 0.23, "HSE06": -0.09, "DD-PBE0": -0.69, "HISS": -0.28, "HSE06, relaxed": -0.34}, "HSE06's_mean_by_the_metals": {"In2Zn2": "-0.91 at 4 sites", "InZn3": "-0.86 at 8 sites", "Zn4": "-0.93 at 8 sites"}, "note": "It leaves out any site whose level is buried in the valence band in one of these methods, and so may be too shallow. At 10 of those 23 sites it rests on a form that is shallow in r²SCAN, with a filled level over the conduction edge or within 0.3 eV of it, and half or more of such forms ionised in a larger cell."}, "the barrier of the lowest hop found at charge +2 (the vacancy moves), in eV": {"sites": 22, "mean": {"r²SCAN": 0.53, "HSE06": 0.56, "DD-PBE0": 0.56, "HISS": 0.58, "HSE06, relaxed": 0.56}, "standard_deviation": {"r²SCAN": 0.25, "HSE06": 0.28, "DD-PBE0": 0.28, "HISS": 0.3, "HSE06, relaxed": 0.28}, "least": {"r²SCAN": 0.23, "HSE06": 0.22, "DD-PBE0": 0.22, "HSE06, relaxed": 0.23}, "most": {"r²SCAN": 1.19, "HSE06": 1.3, "DD-PBE0": 1.3, "HISS": 1.39, "HSE06, relaxed": 1.3}, "HSE06's_mean_by_the_metals": {"In2Zn2": "0.48 at 4 sites", "InZn3": "0.62 at 4 sites", "Zn4": "0.63 at 11 sites"}}, "log10 of the rate per second of the lowest hop found at charge +2 (the vacancy moves), at 100 °C": {"sites": 22, "mean": {"r²SCAN": 5.8, "HSE06": 5.5, "DD-PBE0": 5.5, "HISS": 5.1, "HSE06, relaxed": 5.5}, "standard_deviation": {"r²SCAN": 3.3, "HSE06": 3.7, "DD-PBE0": 3.7, "HISS": 3.8, "HSE06, relaxed": 3.7}}, "log10 of the rate per second of the lowest hop found at charge +2 (the vacancy moves), at 250 °C": {"sites": 22, "mean": {"r²SCAN": 7.8, "HSE06": 7.6, "DD-PBE0": 7.6, "HISS": 7.4, "HSE06, relaxed": 7.6}, "standard_deviation": {"r²SCAN": 2.4, "HSE06": 2.6, "DD-PBE0": 2.6, "HISS": 2.7, "HSE06, relaxed": 2.6}}, "log10 of the rate per second of the lowest hop found at charge +2 (the vacancy moves), at 400 °C": {"sites": 22, "mean": {"r²SCAN": 8.9, "HSE06": 8.8, "DD-PBE0": 8.8, "HISS": 8.6, "HSE06, relaxed": 8.8}, "standard_deviation": {"r²SCAN": 1.8, "HSE06": 2.0, "DD-PBE0": 2.0, "HISS": 2.1, "HSE06, relaxed": 2.0}}, "the barrier of the lowest hop found at charge 0 (the vacancy moves), in eV": {"sites": 8, "mean": {"DD-PBE0": 1.39}, "standard_deviation": {"DD-PBE0": 0.53}, "most": {"DD-PBE0": 2.04}, "note": "In r²SCAN the defect would probably ionise first at 7 of them, and the hop is shallow at 7 of them, where a larger cell would probably lower its barrier."}, "log10 of the rate per second of the lowest hop found at charge 0 (the vacancy moves), at 100 °C": {"sites": 8, "mean": {"DD-PBE0": -5.5}, "standard_deviation": {"DD-PBE0": 6.0}}, "log10 of the rate per second of the lowest hop found at charge 0 (the vacancy moves), at 250 °C": {"sites": 8, "mean": {"DD-PBE0": 0.0}, "standard_deviation": {"DD-PBE0": 4.1}}, "log10 of the rate per second of the lowest hop found at charge 0 (the vacancy moves), at 400 °C": {"sites": 8, "mean": {"DD-PBE0": 3.0}, "standard_deviation": {"DD-PBE0": 3.1}}}